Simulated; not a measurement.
{"material": "amorphous SiO₂/largely crystalline HfO₂ with an oxide layer of Sr", "family": "dipole layers between amorphous silica and largely crystalline hafnia", "design": {"dopant": "Sr", "codopant": null, "share": 50}, "added_cations_1e14_per_cm2": {"Sr": 7.26}, "method": "Learned potentials made this structure. NEP89 quenched the two films, and PET-MAD relaxed them, and then, with every mass set to 25 u, melted the middle of the stack at 5000 K, held it at 3200 K for 4.5 ps, cooled it to 1400 K in 9 ps and then to 100 K, and relaxed it. r²SCAN at 500 eV (PAW, Γ point, dipole correction) then relaxed it for up to 12 steps, towards 0.12 eV/Å. Atoms tagged 0 stayed where the potentials put them, and those tagged 2 moved as one body. The undoped stacks' and crystalline oxides' values were calculated beforehand in the DFT code, with the same PAW files. A threshold shift is the vacuum step of a blank, which is the same stack with a layer of HfO₂, less this stack's.", "check_against_measurements": "This method missed its check: for six elements, differences between mean shifts were 0.32 V off, where 0.25 was allowed and predicting no change gives 0.44. That supports a large change's direction, and not its size. The other quantities are unchecked. Measured with Sr alone, in other stacks: the most negative of five caps of unknown dose (Kirsch et al., Applied Physics Letters, 2008), whose shifts were 0.25 to 0.6 V in size (Sivasubramani et al., VLSI Symposium 2007).", "limits": "There is no silicon channel, gate metal or fixed charge, and the layer was put at the interface by hand. The potentials have no explicit long-range electrostatics. PET-MAD's energies favour large dipoles more than r²SCAN's do, so it probably exaggerates differences between layers. The slab's free faces can set its gap. The melt's height is fixed by an assumed volume for each oxide, which the added thickness mostly repeats.", "note": "This is one small glass. Its step scatters from glass to glass by 0.6 to 1.2 V, depending on the layer, so only the mean of many is a prediction. A state's shares are as the DFT code divides it among the atoms, and another division would give other shares.", "zero_of_the_shifts": "The blank only adds HfO₂ to HfO₂, which should shift nothing, yet its vacuum step lies 0.26 ± 0.05 V from that of the stack with no layer, for an unknown cause. So the zero of these shifts is unsure by about that much, and those from the blank were mostly more negative than the measured ones.", "threshold_shift_of_all_cells_V": {"mean": -1.185, "standard_error": 0.085, "cells": 127, "mean_from_the_stack_with_no_layer": -0.909}, "r2SCAN": {"vacuum_step_hafnia_less_silica_eV": -0.783, "slab_gap_eV": 4.038, "highest_filled_state_shares": {"Si": 0.02, "O": 0.96, "Hf": 0.0, "Sr": 0.02}, "lowest_empty_state_shares": {"Si": 0.0, "O": 0.4, "Hf": 0.6, "Sr": 0.0}, "threshold_shift_V": -0.069, "largest_force_left_eV_per_angstrom": 0.066, "dopants": {"Sr": {"effective_coordination_number": 5.46, "oxygen_bond_angstrom": 2.543, "share_of_its_oxygens_on_Si": 0.61, "share_of_its_oxygens_on_Hf": 0.61}}, "Si_O_Si_bridges": 38, "oxygens_on_one_Si": 20, "O_O_bonds": 0}, "structure_from_the_learned_potentials": {"cell_angstrom": [10.5, 10.5, 29.0], "elements": "Si O Si O O O O O O Si O O O O Si Si O Si O Si O O O O Si O Si Si O O Si O O Si Si Si O O O Si O Si O O O Si Si Si Si O O O O O O O O O O O Si Si O O Si O O Si O O O O O O O Hf Hf O O Hf O O O Hf O O Hf O Hf O O Hf O Hf O O Hf Hf O O Hf O O Hf O O O O Hf Hf Hf O O O O O Hf O Hf O O O O O O O O Hf Hf O O O Hf Hf Hf O O O O O O Hf Hf O O O Sr Sr Sr O O O O Sr O O Sr Sr Sr Sr", "tags": "0001010000110101000111100111100111110110010100100001100100011101111000111121211111212121212121111122121121212222111221222221121112212212122212221111111111111111", "positions_angstrom": [[9.522, 5.212, 6.354], [1.116, 10.161, 7.565], [8.882, 2.516, 6.348], [3.719, 0.469, 15.44], [2.77, 6.05, 5.522], [6.352, 5.047, 11.492], [8.828, 3.955, 5.571], [6.67, 3.954, 8.92], [2.35, 8.626, 5.64], [1.227, 9.735, 5.975], [9.501, 7.894, 13.063], [1.04, 7.363, 9.704], [7.623, 1.512, 6.08], [4.756, 8.03, 10.173], [9.323, 7.994, 6.294], [3.369, 4.489, 9.085], [2.025, 3.406, 5.26], [4.542, 7.228, 8.805], [2.175, 1.933, 7.31], [0.746, 0.638, 18.643], [8.444, 0.981, 10.549], [0.09, 1.292, 9.016], [4.077, 1.061, 12.831], [5.944, 7.46, 7.986], [6.15, 8.318, 6.606], [1.9, 0.066, 17.641], [9.631, 6.71, 12.042], [10.059, 7.931, 9.397], [2.654, 0.59, 9.616], [8.635, 5.38, 7.722], [1.447, 2.0, 5.853], [7.105, 0.756, 12.887], [6.111, 2.097, 10.794], [8.564, 10.014, 19.278], [7.871, 4.544, 11.59], [1.67, 6.294, 10.748], [1.71, 0.561, 5.132], [4.191, 3.163, 9.462], [4.973, 3.084, 15.642], [3.375, 7.465, 6.09], [9.518, 6.581, 5.512], [7.459, 1.66, 11.642], [7.717, 8.217, 6.186], [4.422, 5.705, 9.423], [3.365, 7.484, 7.716], [2.111, 4.739, 6.236], [2.98, 0.792, 13.975], [8.258, 4.146, 8.697], [6.875, 0.624, 7.247], [3.033, 4.495, 7.531], [9.944, 7.774, 7.8], [8.15, 3.408, 19.479], [8.667, 5.522, 12.596], [5.924, 9.937, 6.699], [8.842, 2.826, 7.945], [9.789, 9.457, 9.82], [4.935, 7.755, 5.635], [0.576, 4.932, 6.734], [10.242, 9.147, 5.606], [2.099, 4.88, 10.02], [9.265, 0.389, 9.254], [5.729, 2.68, 9.327], [5.98, 1.523, 8.239], [9.116, 7.154, 10.515], [5.809, 7.618, 14.529], [8.76, 4.389, 10.211], [4.339, 8.812, 19.294], [1.67, 0.915, 8.462], [10.326, 1.927, 5.976], [8.086, 10.448, 8.092], [2.307, 2.24, 14.47], [8.542, 8.534, 19.932], [8.354, 5.982, 20.261], [5.462, 7.749, 12.874], [1.443, 4.662, 23.863], [3.19, 6.956, 19.454], [8.448, 6.107, 22.333], [1.346, 6.646, 20.183], [3.475, 5.083, 18.905], [6.766, 5.101, 19.333], [2.051, 10.05, 13.581], [7.028, 9.986, 18.68], [6.691, 2.272, 21.857], [10.277, 3.345, 20.033], [1.436, 2.219, 23.801], [10.079, 7.191, 17.586], [3.192, 3.514, 23.44], [1.558, 3.803, 20.457], [6.693, 3.521, 23.444], [3.005, 2.291, 18.414], [4.946, 9.913, 23.86], [1.042, 5.661, 16.914], [10.19, 7.514, 21.842], [3.434, 3.413, 19.924], [7.242, 4.754, 17.42], [10.205, 4.879, 18.697], [9.953, 6.941, 19.481], [6.626, 1.739, 19.086], [6.696, 10.241, 22.047], [8.449, 9.919, 23.858], [3.666, 0.246, 18.862], [3.196, 4.985, 22.048], [2.453, 7.102, 17.638], [6.315, 8.209, 19.76], [10.192, 10.24, 22.036], [2.812, 7.073, 11.513], [3.191, 2.264, 21.852], [7.653, 1.895, 17.314], [4.946, 0.856, 22.338], [10.196, 8.768, 23.426], [1.444, 0.853, 22.325], [10.185, 2.268, 21.846], [4.902, 1.014, 20.246], [3.838, 5.009, 12.851], [9.926, 4.458, 16.059], [8.444, 2.226, 23.809], [4.946, 6.104, 22.336], [6.955, 8.77, 14.733], [3.197, 8.767, 23.43], [6.706, 7.52, 21.851], [3.2, 7.513, 21.847], [3.198, 10.237, 22.039], [4.94, 4.665, 23.868], [6.572, 6.98, 18.359], [5.059, 0.981, 17.712], [1.445, 7.471, 23.795], [5.156, 6.382, 20.274], [3.335, 2.387, 16.307], [8.791, 3.568, 17.401], [8.456, 7.476, 23.808], [6.695, 4.992, 22.054], [8.381, 0.869, 20.176], [8.444, 0.86, 22.331], [1.445, 6.099, 22.329], [4.715, 6.318, 11.732], [4.939, 2.222, 23.814], [0.038, 2.134, 18.427], [4.951, 7.472, 23.806], [8.445, 4.67, 23.865], [10.195, 4.986, 22.044], [6.477, 6.168, 14.792], [6.701, 8.769, 23.436], [10.191, 3.516, 23.436], [1.447, 9.913, 23.85], [2.429, 4.272, 16.313], [5.53, 3.478, 19.477], [5.212, 3.137, 13.183], [1.611, 4.546, 13.881], [2.272, 8.694, 15.633], [9.968, 10.113, 18.485], [7.949, 3.078, 12.289], [0.543, 5.896, 11.855], [1.54, 0.649, 20.081], [6.233, 0.475, 15.61], [4.463, 7.752, 15.388], [0.996, 6.542, 15.216], [3.225, 9.697, 11.381], [8.777, 6.827, 15.356], [4.825, 5.501, 16.443], [7.534, 9.026, 12.287]]}, "structure_after_r2SCAN": {"cell_angstrom": [10.5, 10.5, 29.0], "elements": "Si O Si O O O O O O Si O O O O Si Si O Si O Si O O O O Si O Si Si O O Si O O Si Si Si O O O Si O Si O O O Si Si Si Si O O O O O O O O O O O Si Si O O Si O O Si O O O O O O O Hf Hf O O Hf O O O Hf O O Hf O Hf O O Hf O Hf O O Hf Hf O O Hf O O Hf O O O O Hf Hf Hf O O O O O Hf O Hf O O O O O O O O Hf Hf O O O Hf Hf Hf O O O O O O Hf Hf O O O Sr Sr Sr O O O O Sr O O Sr Sr Sr Sr", "tags": "0001010000110101000111100111100111110110010100100001100100011101111000111121211111212121212121111122121121212222111221222221121112212212122212221111111111111111", "positions_angstrom": [[9.522, 5.212, 6.354], [1.116, 10.161, 7.565], [8.882, 2.516, 6.348], [3.788, 0.352, 15.333], [2.77, 6.05, 5.522], [6.39, 5.022, 11.455], [8.828, 3.955, 5.571], [6.67, 3.954, 8.92], [2.35, 8.626, 5.64], [1.227, 9.735, 5.975], [9.589, 7.836, 13.052], [1.057, 7.343, 9.704], [7.623, 1.512, 6.08], [4.76, 8.027, 10.164], [9.323, 7.994, 6.294], [3.387, 4.476, 9.077], [2.025, 3.406, 5.26], [4.542, 7.228, 8.805], [2.175, 1.933, 7.31], [0.889, 0.335, 18.52], [8.465, 0.964, 10.54], [0.093, 1.281, 9.019], [4.051, 0.989, 12.729], [5.944, 7.46, 7.986], [6.15, 8.318, 6.606], [2.049, -0.269, 17.55], [9.674, 6.654, 12.031], [10.072, 7.906, 9.398], [2.668, 0.599, 9.6], [8.635, 5.38, 7.722], [1.447, 2.0, 5.853], [7.105, 0.703, 12.858], [6.134, 2.077, 10.779], [8.707, 9.713, 19.147], [7.897, 4.506, 11.586], [1.693, 6.263, 10.738], [1.71, 0.561, 5.132], [4.201, 3.153, 9.466], [5.059, 2.935, 15.556], [3.375, 7.465, 6.09], [9.518, 6.581, 5.512], [7.47, 1.62, 11.629], [7.717, 8.217, 6.186], [4.437, 5.695, 9.397], [3.365, 7.484, 7.716], [2.111, 4.739, 6.236], [2.999, 0.668, 13.901], [8.258, 4.146, 8.697], [6.875, 0.624, 7.247], [3.033, 4.495, 7.531], [9.944, 7.774, 7.8], [8.3, 3.124, 19.329], [8.708, 5.472, 12.59], [5.924, 9.937, 6.699], [8.842, 2.826, 7.945], [9.786, 9.433, 9.815], [4.935, 7.755, 5.635], [0.576, 4.932, 6.734], [10.242, 9.147, 5.606], [2.113, 4.852, 10.004], [9.272, 0.37, 9.246], [5.738, 2.676, 9.327], [5.98, 1.523, 8.239], [9.135, 7.114, 10.509], [5.916, 7.515, 14.477], [8.784, 4.35, 10.207], [4.507, 8.51, 19.18], [1.67, 0.915, 8.462], [10.326, 1.927, 5.976], [8.086, 10.448, 8.092], [2.3, 2.09, 14.412], [8.689, 8.245, 19.822], [8.467, 5.695, 20.125], [5.541, 7.68, 12.836], [1.58, 4.354, 23.727], [3.341, 6.655, 19.335], [8.585, 5.799, 22.197], [1.496, 6.332, 20.052], [3.622, 4.78, 18.802], [6.913, 4.796, 19.169], [2.078, 9.922, 13.518], [7.178, 9.687, 18.551], [6.828, 1.964, 21.721], [10.438, 3.021, 19.891], [1.574, 1.911, 23.665], [10.208, 6.958, 17.514], [3.329, 3.207, 23.304], [1.709, 3.496, 20.32], [6.83, 3.214, 23.308], [3.15, 1.993, 18.269], [5.083, 9.605, 23.724], [1.146, 5.466, 16.816], [10.327, 7.206, 21.706], [3.59, 3.088, 19.797], [7.425, 4.489, 17.256], [10.354, 4.588, 18.565], [10.093, 6.642, 19.397], [6.78, 1.446, 18.962], [6.833, 9.933, 21.911], [8.586, 9.611, 23.722], [3.852, -0.07, 18.692], [3.333, 4.678, 21.912], [2.626, 6.837, 17.518], [6.472, 7.894, 19.622], [10.33, 9.933, 21.9], [2.842, 7.027, 11.495], [3.328, 1.956, 21.716], [7.798, 1.634, 17.18], [5.083, 0.548, 22.202], [10.333, 8.46, 23.29], [1.581, 0.545, 22.189], [10.322, 1.96, 21.71], [5.016, 0.742, 20.11], [3.866, 4.95, 12.813], [10.086, 4.21, 15.914], [8.581, 1.918, 23.673], [5.083, 5.796, 22.2], [7.09, 8.633, 14.673], [3.335, 8.459, 23.294], [6.843, 7.212, 21.715], [3.337, 7.205, 21.711], [3.335, 9.929, 21.903], [5.077, 4.357, 23.732], [6.703, 6.69, 18.19], [5.251, 0.669, 17.6], [1.583, 7.163, 23.659], [5.32, 6.074, 20.133], [3.404, 2.253, 16.199], [8.956, 3.294, 17.252], [8.593, 7.168, 23.672], [6.832, 4.684, 21.918], [8.537, 0.572, 20.043], [8.581, 0.552, 22.195], [1.582, 5.791, 22.193], [4.748, 6.266, 11.72], [5.076, 1.914, 23.678], [0.203, 1.836, 18.269], [5.088, 7.164, 23.67], [8.582, 4.362, 23.729], [10.332, 4.678, 21.908], [6.538, 6.041, 14.696], [6.838, 8.461, 23.3], [10.329, 3.208, 23.3], [1.584, 9.605, 23.714], [2.548, 4.116, 16.198], [5.676, 3.182, 19.298], [5.217, 3.05, 13.125], [1.612, 4.371, 13.805], [2.347, 8.502, 15.529], [10.102, 9.827, 18.345], [7.953, 3.037, 12.283], [0.57, 5.828, 11.826], [1.641, 0.37, 19.97], [6.345, 0.344, 15.48], [4.591, 7.682, 15.358], [1.065, 6.359, 15.122], [3.213, 9.638, 11.314], [8.84, 6.627, 15.324], [4.914, 5.37, 16.359], [7.624, 8.974, 12.276]]}, "run_times": ["melt and quench of 2 cells with the learned potential PET-MAD, 64 runs (160 atoms): 2,060 to 5,392 s each on 4 vCPUs (AMD EPYC, Intel Xeon).", "r²SCAN relaxation, 127 runs (160 atoms): 83 to 706 s each on 16 vCPUs (AMD EPYC, Intel Xeon).", "HSE06 single point, 4 runs (160 atoms): 406 to 810 s each on 16 vCPUs (AMD EPYC, Intel Xeon)."]}